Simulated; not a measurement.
{"material": "amorphous Sb₂₁Ge₁₂Se₅₀Te₁₇", "family": "selector and phase-change alloys", "design": {"base": "Se", "second": "Te", "second_percent": 17, "third": "Ge", "third_percent": 12, "fourth": "Sb", "fourth_percent": 21}, "nominal_atomic_percent": {"Ge": 12.0, "Sb": 21.0, "Se": 50.0, "Te": 17.0}, "method": "One cell of this glass, which learned potentials quenched from the melt and DFT then relaxed. One cell's values scatter about the glass's. The melts were cooled under a load, which was chosen to bring six trial glasses near their measured densities. So fast a quench leaves more disorder than a real glass has, and the composition may really crystallise or unmix. VASP then calculated the cells in r²SCAN+rVV10 at one k-point, without spin. A cell counts as relaxed if no force is over 0.15 eV/Å. A learned potential proposes how the ions follow a strain or a field, and directions in which it slides are pinned. That can leave one cell's modulus a fifth too high. The moduli are Voigt's averages, an upper bound. Neighbours are counted within 0.4 Å of the sum of their covalent radii but not across four-membered rings, and their means are over the atoms. The mean bond length averages each kind of bond's median. The formation energy is from the elements' crystals and molecules, whose runs had their own cutoff and k-meshes, with no correction. The electrons' responses are plain r²SCAN's. The spectrum is of independent electrons on a finer mesh, with the empty bands raised by HSE06's shift. Tauc's line is fitted where α is 100,000 to 400,000 per cm. The index is at 1550 nm, from that spectrum alone. The index leaves out the defects' absorption, below the Tauc gap or under 0.25 eV in r²SCAN. A nearly gapless cell's index can be a fifth from the others'.", "check_against_measurements": {"summary": "Against measurements on chalcogenide films and glasses, this method's mean error, and its root-mean-square error in a change, were: density 3% low and 4% (32 cases, and 1 with no value); Young's modulus 14% low and 20% (32 cases); index 7% high and 11% (18 cases); dielectric constant κ 4% high and 24% (8 cases, and 2 with no value); Tauc gap 22% low and 29% (27 cases). Over amorphous materials of all sorts, they were 1% high and 2% for 50 bond lengths, and 1% high and 13% for 53 coordination numbers. Between like materials the Tauc gap did no better than predicting no change. There were too few cases to judge dielectric constant κ. No formation energy or thermal conductivity was compared.", "properties": {"density": {"bar": "met", "least_change_taken_as_resolved": "10%"}, "Young's modulus": {"bar": "missed, with an error in a change of 20%, against a bar of 13% and 44% for predicting no change", "least_change_taken_as_resolved": "22%"}, "refractive index": {"bar": "missed, with an error in a change of 11%, against a bar of 3.5% and 22% for predicting no change", "least_change_taken_as_resolved": "13%"}, "mean bond length": {"bar": "missed, with an error in a change of 2.7% among films, against a bar of 2% and 22% for predicting no change", "least_change_taken_as_resolved": "4%"}, "mean coordination number": {"bar": "missed, with an error in a change of 13% (15% among films), against a bar of 10% and 69% for predicting no change", "least_change_taken_as_resolved": "17%"}}, "failed": {"Tauc gap, between like materials": "an error in a change of 29%, against a bar of 9% and 24% for predicting no change"}}, "atoms_in_the_cell": {"Ge": 12, "Sb": 22, "Se": 51, "Te": 17}, "density_g_per_cm3": 5.002, "youngs_modulus_gpa": 18.776, "mean_coordination": 2.51, "mean_bond_length_angstrom": 2.582, "formation_energy_ev_per_atom": -0.142, "refractive_index": 3.162, "tauc_gap_ev": 1.251, "bulk_modulus_gpa": 13.978, "shear_modulus_gpa": 7.357, "hse06_gap_between_levels_at_gamma_ev": 0.323, "failures": ["It gave no response to a field. Its gap in r²SCAN is under 0.25 eV, which is too narrow for a finite field."], "structure_from_the_learned_potential": {"cubic_cell_side_angstrom": 14.771, "positions_angstrom": {"Ge": [[13.42, 8.058, 12.778], [4.739, 10.156, 4.391], [5.967, 1.72, 11.858], [13.279, 2.103, 6.799], [5.561, 1.127, 4.764], [2.501, 2.489, 10.998], [9.268, 5.772, 9.092], [4.929, 13.785, 13.915], [13.797, 14.528, 3.928], [7.339, 4.1, 6.42], [10.222, 3.432, 0.119], [4.892, 12.907, 2.673]], "Sb": [[14.142, 10.451, 9.263], [1.723, 13.211, 11.481], [7.583, 14.299, 7.292], [12.766, 6.147, 9.938], [11.812, 0.376, 14.599], [8.174, 10.469, 6.694], [9.584, 1.68, 11.821], [10.96, 5.059, 5.815], [12.665, 13.751, 8.293], [9.968, 8.849, 13.06], [9.592, 12.293, 9.958], [8.445, 5.744, 2.196], [3.126, 11.457, 8.289], [12.943, 10.939, 14.67], [12.608, 4.903, 2.122], [6.633, 10.574, 13.78], [5.5, 5.285, 0.215], [2.42, 7.211, 6.885], [1.792, 9.666, 2.251], [1.524, 5.894, 0.124], [4.326, 4.73, 4.621], [5.048, 4.881, 10.511]], "Se": [[0.218, 0.791, 5.744], [3.343, 4.799, 1.599], [8.107, 12.65, 5.322], [7.434, 7.312, 9.111], [8.781, 1.651, 14.345], [4.918, 1.363, 13.953], [10.542, 5.246, 11.015], [6.494, 7.404, 1.419], [8.101, 5.973, 5.272], [7.112, 13.036, 14.497], [2.226, 13.827, 8.972], [0.376, 7.563, 1.707], [14.445, 3.48, 3.302], [5.706, 9.376, 6.362], [12.031, 8.018, 14.677], [13.497, 4.44, 6.76], [14.351, 12.362, 3.271], [1.247, 0.93, 12.256], [1.901, 5.141, 5.459], [5.041, 14.684, 6.709], [3.314, 4.238, 12.422], [7.575, 0.14, 11.172], [11.149, 1.731, 5.757], [0.07, 9.898, 13.105], [6.187, 10.916, 2.648], [11.248, 14.506, 12.157], [7.906, 10.256, 11.599], [10.766, 6.978, 7.635], [13.471, 1.474, 9.076], [12.176, 8.602, 10.763], [10.582, 3.266, 2.478], [9.315, 5.525, 14.387], [2.005, 10.124, 10.17], [7.693, 2.178, 5.002], [13.569, 12.707, 10.551], [12.014, 6.612, 3.996], [5.105, 4.226, 7.093], [6.77, 3.786, 1.956], [14.15, 5.896, 12.25], [10.307, 14.638, 8.912], [8.754, 3.599, 8.279], [6.988, 3.834, 12.019], [6.385, 14.714, 2.848], [3.361, 13.212, 0.863], [4.48, 1.611, 9.997], [12.306, 2.908, 13.852], [3.641, 2.278, 4.054], [3.441, 8.298, 3.7], [4.425, 12.801, 11.86], [7.127, 12.274, 8.9], [11.113, 11.159, 12.793]], "Te": [[11.16, 10.944, 7.964], [1.022, 3.626, 9.141], [14.366, 10.085, 5.222], [6.093, 7.4, 11.322], [8.739, 9.609, 0.817], [2.152, 6.153, 9.528], [14.466, 7.897, 7.06], [11.34, 14.161, 4.745], [11.287, 10.756, 3.689], [0.595, 12.009, 6.992], [9.29, 9.04, 4.443], [3.3, 10.02, 14.649], [3.191, 12.263, 4.501], [10.066, 12.013, 1.49], [14.208, 13.589, 14.329], [14.43, 1.322, 1.903], [3.192, 7.584, 13.332]]}}, "structure_relaxed_by_dft": {"cubic_cell_side_angstrom": 14.791, "positions_angstrom": {"Ge": [[13.278, 7.836, 12.528], [4.771, 10.143, 4.378], [5.99, 1.729, 11.902], [13.303, 2.029, 6.792], [5.552, 1.199, 4.705], [2.545, 2.51, 11.047], [9.242, 5.65, 9.122], [4.968, 13.867, 14.002], [13.867, 14.567, 3.91], [7.3, 4.148, 6.374], [10.2, 3.452, 0.189], [4.881, 12.951, 2.686]], "Sb": [[14.45, 10.376, 9.851], [1.811, 13.305, 11.565], [7.593, 14.397, 7.208], [12.704, 5.882, 9.808], [11.806, 0.378, 0.003], [8.271, 10.594, 6.647], [9.61, 1.593, 11.968], [10.97, 4.999, 5.758], [12.63, 13.699, 8.482], [9.858, 8.756, 12.916], [9.379, 12.426, 10.066], [8.469, 5.807, 2.254], [3.105, 11.74, 8.174], [12.928, 10.761, 14.517], [12.654, 4.941, 2.13], [6.579, 10.569, 13.932], [5.516, 5.437, 0.224], [2.484, 7.198, 6.881], [1.786, 9.805, 2.325], [1.515, 6.071, 0.027], [4.334, 4.799, 4.53], [5.11, 4.89, 10.55]], "Se": [[0.256, 0.795, 5.727], [3.305, 5.002, 1.567], [8.157, 12.734, 5.238], [7.469, 7.279, 9.188], [8.78, 1.625, 14.498], [4.948, 1.425, 14.016], [10.54, 4.963, 10.975], [6.56, 7.522, 1.453], [8.088, 6.056, 5.31], [7.108, 13.025, 14.639], [2.132, 14.007, 9.05], [0.317, 7.799, 1.534], [14.567, 3.542, 3.224], [5.804, 9.371, 6.314], [12.014, 7.977, 14.533], [13.47, 4.358, 6.7], [14.419, 12.394, 3.209], [1.276, 0.991, 12.335], [1.89, 5.221, 5.37], [5.045, 0.01, 6.675], [3.33, 4.291, 12.429], [7.57, 0.082, 11.32], [11.132, 1.587, 5.895], [0.032, 9.654, 12.58], [6.151, 10.949, 2.591], [11.221, 14.413, 12.391], [7.774, 10.281, 11.672], [10.76, 6.846, 7.66], [13.57, 1.403, 9.068], [11.982, 8.321, 10.567], [10.613, 3.332, 2.563], [9.279, 5.531, 14.425], [2.329, 10.34, 10.211], [7.691, 2.236, 4.95], [13.636, 12.754, 10.741], [12.083, 6.618, 4.044], [5.05, 4.24, 7.013], [6.706, 3.916, 2.031], [14.088, 5.685, 12.172], [10.315, 14.726, 9.063], [8.667, 3.526, 8.231], [7.031, 3.845, 12.012], [6.404, 14.735, 2.855], [3.333, 13.358, 0.901], [4.516, 1.611, 10.036], [12.264, 2.909, 13.926], [3.657, 2.34, 3.924], [3.466, 8.305, 3.647], [4.494, 12.863, 11.946], [7.032, 12.378, 8.802], [11.109, 11.028, 12.651]], "Te": [[10.946, 11.016, 8.122], [1.125, 3.56, 9.07], [14.402, 10.02, 5.343], [6.107, 7.404, 11.388], [8.823, 9.527, 0.783], [2.02, 6.156, 9.507], [14.57, 7.923, 7.24], [11.485, 14.076, 4.858], [11.525, 10.762, 3.682], [0.439, 11.98, 7.14], [9.49, 9.102, 4.521], [3.051, 10.307, 14.616], [3.19, 12.26, 4.512], [10.465, 11.829, 1.26], [14.156, 13.547, 14.442], [14.521, 1.347, 1.893], [3.283, 7.773, 13.412]]}}, "run_times": ["melt and quench on a learned NEP in LAMMPS, and an anneal on PET-MAD-S 1.6, 6 runs (98 to 102 atoms): 1,063 to 1,152 s each on 4 vCPUs (AMD EPYC).", "r²SCAN+rVV10 relaxation in VASP, 6 runs (98 to 102 atoms): 468 to 2,117 s each on 16 vCPUs (AMD EPYC, Intel Xeon).", "r²SCAN response to a field in VASP, 3 runs (98 to 102 atoms): 1,544 to 5,396 s each on 16 vCPUs (AMD EPYC, Intel Xeon).", "r²SCAN+rVV10 force constants in VASP, 2 runs (98 to 102 atoms): 711 to 735 s each on 16 vCPUs (AMD EPYC, Intel Xeon).", "r²SCAN+rVV10 elastic constants in VASP, 5 runs (98 to 102 atoms): 819 to 1,299 s each on 16 vCPUs (AMD EPYC).", "HSE06 levels in VASP, 4 runs (98 to 102 atoms): 204 to 354 s each on 16 vCPUs (AMD EPYC).", "r²SCAN optical spectrum in VASP, 4 runs (98 to 102 atoms): 540 to 865 s each on 16 vCPUs (AMD EPYC, Intel Xeon).", "r²SCAN response to a field in VASP, with no result: 76 s on 16 vCPUs (Intel Xeon).", "r²SCAN+rVV10 force constants in VASP, with no result: 280 s on 16 vCPUs (AMD EPYC).", "r²SCAN+rVV10 elastic constants in VASP, with no result: 236 s on 16 vCPUs (Intel Xeon)."]}